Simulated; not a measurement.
{"formula": "Ca2TaIr4Ge3", "space_group": "P-4m2", "property": "Mössbauer parameters", "of": {"nucleus": "193Ir"}, "method": {"name": "r²SCAN", "program": "dft", "known_error": "These runs use's own PAW data, which differ from the ground state's."}, "notes": ["Spin–orbit coupling is left out, which can move the gradients at and beside Ta and Ir. In our tests it moved some heavy elements' by next to nothing, and Bi's in Bi₂Se₃ by over half."], "structure": {"cell": {"a": 4.143, "c": 10.705}, "sites": [["Ca", "2g", 0, 0.5, 0.2645], ["Ta", "1a", 0, 0, 0], ["Ir", "1c", 0.5, 0.5, 0.5], ["Ir", "1d", 0, 0, 0.5], ["Ir", "2g", 0, 0.5, 0.8614], ["Ge", "1b", 0.5, 0.5, 0], ["Ge", "2g", 0, 0.5, 0.6265]], "relaxed_in": "r²SCAN", "starting_structure": "a calculated one from the Alexandria database"}, "values": {"sites": {"Ir1": {"isomer_shift_mm_per_s": -0.38, "quadrupole_splitting_mm_per_s": 2.87, "Vzz_1e21_V_per_m2": 18.6, "asymmetry": 0, "Vzz_axis": "along c"}, "Ir2": {"isomer_shift_mm_per_s": -0.44, "quadrupole_splitting_mm_per_s": 2.4, "Vzz_1e21_V_per_m2": 15.6, "asymmetry": 0, "Vzz_axis": "along c"}, "Ir3": {"isomer_shift_mm_per_s": 1.4, "quadrupole_splitting_mm_per_s": 4.37, "Vzz_1e21_V_per_m2": 27.2, "asymmetry": 0.51, "Vzz_axis": "at right angles to c"}}, "mean_isomer_shift_mm_per_s": 0.49}, "ground_state": {"method": "r²SCAN", "program": "dft", "energy_above_hull_meV_per_atom": 41, "magnetic_order": "none"}, "notes_on_the_results": {"notes": ["The parameters are for atoms at rest. Velocities are for the γ ray of 73 keV. The splitting has the sign of eQVzz, for the ground level's tabulated quadrupole moment Q of +751 mb (Stone, IAEA, INDC(NDS)-0833, 2021). A site's number counts its element's sites in the structure's order.", "By Löwdin's projections in the DFT code, Ir1's d orbitals hold 8.12 electrons, and dxy + dx²−y² − (dxz + dyz)/2 − dz² is −0.21, with z along the axis of Vzz; Ir2's d orbitals hold 8.12 electrons, and dxy + dx²−y² − (dxz + dyz)/2 − dz² is −0.20, with z along the axis of Vzz; Ir3's d orbitals hold 8.07 electrons, and dxy + dx²−y² − (dxz + dyz)/2 − dz² is +0.04, with z along the axis of Vzz. These counts move charge from anions to cations, so they compare only between sites with like neighbours, and to about 0.03 electron. A positive imbalance makes Vzz more positive, but uneven p orbitals, which aren't counted, often outweigh it.", "The isomer shift is against Ir metal, from the density at the nucleus by a straight line that is fitted to the measured shifts of 7 sites. So few sites make the known error itself unsure, and five of them are complex ions, which we calculated in salts of our own choice."]}, "run_times": {"this_property": ["r²SCAN single point with electric field gradients (10 atoms, 2,250 k-points): 3.9 min on 4 vCPUs (Intel Xeon).", "r²SCAN single point with electric field gradients on a coarser k-mesh as a check (10 atoms, 968 k-points): 1.9 min on 4 vCPUs (Intel Xeon).", "r²SCAN single point (10 atoms, 486 k-points): 51 s on 4 vCPUs (AMD EPYC).", "Together these used 27 vCPU-minutes."]}}